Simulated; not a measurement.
{"material": "P6₃/mmc Ru(0001) on Fd-3m LaRh₂(111)", "family": "joints between two conductors", "design": {"substrate": "LaRh2", "film": "Ru", "fit": 1}, "method": "One abrupt interface between two stoichiometric slabs in vacuum, at 0 K, with the film strained to the substrate. Indices are on the axes of each space group's standard setting. Each crystal was relaxed beforehand in r²SCAN+rVV10 in VASP. The learned potential PET-MAD ranked its faces and endings, and with D3 chose the arrangement, and but for magnetic metals and some other magnets set the film's thinning and inner displacements and each slab's far face, which DFT holds as they are. r²SCAN+rVV10 in our DFT code (PAW, 480 eV, dipole correction) relaxed up to 6 Å on each side of the interface, and the same atoms of each slab alone, for up to three pairs of endings. The values are those of the pair with the highest work of separation less the cost of its two cuts, which is the potential's less what the bare slabs gain in DFT.", "check_against_measurements": {"summary": "The works were compared with published values for 30 pairs. The 6 pairs of solid elements, whose values rest on estimated surface energies, were 0.27 J/m² off (root mean square), but the 24 of a metal on a carbide, nitride or boride, mostly measured as liquid drops and then raised by 28% (the median by which the solid metals' calculated surface energies exceed their liquids' measured surface tensions), were 1.3 J/m² too high on average, and their differences hardly beat predicting none (1.15 against 1.26 J/m²). The work functions of 41 faces, nearly all of elements, were 0.31 eV off, and 0.11 eV too low on average. Works between other compounds, and the distance, are unchecked. About a fifth of the library was added after this comparison: most of its magnets, ordered alloys and semimetals, every crystal of over 24 atoms, and those with Pr, Nd or a noble gas.", "properties": {"work of separation": {"bar": "missed, with an error in a change of 1.18 J/m², against a bar of 0.45 and 1.44 for predicting no change", "least_change_taken_as_resolved": "1.45 J/m²"}, "contact potential": {"bar": "missed, with an error in a change of 0.41 eV, against a bar of 0.30 and 0.82 for predicting no change", "least_change_taken_as_resolved": "0.45 eV"}}}, "warnings": ["Nothing tests how far the two crystals would react in time, or whether this interface could be grown. Other faces, endings or oxygen contents can give very different values."], "substrate": {"formula": "LaRh2", "space_group": "Fd-3m", "lattice_lengths_A": [7.628, 7.628, 7.628], "face": "(111)", "cells_in_the_ending": 1, "outer_planes_before_relaxing": "Rh, La at 0.6 Å, Rh₃ at 2.2 Å", "on_the_relaxed_bare_face": "each element's outermost atom lies at a depth of 0.0 Å for Rh and 0.3 Å for La", "bare_work_function_eV": 3.05}, "film": {"formula": "Ru", "space_group": "P6_3/mmc", "lattice_lengths_A": [2.699, 2.699, 4.267], "face": "(0001)", "cells_in_the_ending": 1, "outer_planes_before_relaxing": "Ru, Ru at 2.1 Å", "note": "The lattice lengths are the unstrained crystal's, and the bare levels the strained film's.", "bare_work_function_eV": 5.14}, "fit": "4 cells of Ru(0001) on 1 of LaRh₂(111), with [2-1-10] along [10-1], in 25.2 Å² and 42 atoms; the film is strained by −0.1% and −0.1% in the plane and +0.2% along its normal", "values": {"work_of_separation_J_per_m2": 3.31, "shortest_distance_across_A": 2.63, "contact_potential_eV": 2.09}, "standard_errors": {}, "definitions": {"work_of_separation_J_per_m2": "The energy to part the interface into two relaxed slabs, with the film still strained.", "shortest_distance_across_A": "The shortest distance between an atom of the substrate and one of the film.", "contact_potential_eV": "The film's work function less the substrate's, on the bare faces that join."}, "search": ["the learned potential PET-MAD, with D3's dispersion, relaxed 32 placings of 2 pairs of endings, and has a work of separation of 3.46 J/m² for this one", "LaRh₂ ends, before relaxing and in one cell of its face, in Rh, La at 0.6 Å, Rh₃ at 2.2 Å", "Ru ends, before relaxing and in one cell of its face, in Ru, Ru at 2.1 Å"], "other_endings": ["in the same DFT with LaRh₂ ending in La, Rh₃ at 1.7 Å, which ranks 1.50 J/m² behind: contact potential +3.01 eV and work of separation 1.82 J/m², with a bare work function of 2.13 eV for LaRh₂ and Ru–La nearest across (its joined cell's furthest atom, of La, moved 0.12 Å)"], "bonding": "shortest distance across 2.63 Å (Ru–Rh, the film's atom first); contacts within 1.17 times their covalent radii and 0.7 Å of both atoms' shortest: Ru–Rh 11.9 per nm² at 2.63–2.64 Å, Ru–La 4.0 per nm² at 2.68 Å", "structure": {"cell_A": [[5.394, 0.0, 0.0], [-2.697, 4.671, 0.0], [0.0, 0.0, 38.4]], "symbols": "La Rh Rh Rh La Rh La Rh Rh Rh La Rh La Rh Rh Rh La Rh Ru Ru Ru Ru Ru Ru Ru Ru Ru Ru Ru Ru Ru Ru Ru Ru Ru Ru Ru Ru Ru Ru Ru Ru", "substrate_atoms": 18, "positions_from_the_learned_potential_A": [[0.01, 3.12, 6.68], [4.07, 0.77, 8.13], [1.34, 0.76, 8.12], [2.7, 3.14, 8.13], [-0.0, 3.11, 9.87], [2.7, 1.55, 10.25], [2.69, 4.67, 10.87], [1.35, 2.34, 12.51], [-1.35, 2.34, 12.51], [2.7, -0.0, 12.51], [-0.0, 0.0, 14.19], [0.0, 3.12, 14.7], [2.7, 1.56, 15.31], [-1.33, 3.9, 16.92], [1.34, 3.9, 16.92], [0.01, 1.58, 16.92], [2.71, 1.58, 18.64], [0.0, 0.01, 19.03], [1.34, 2.33, 31.72], [-0.01, 1.55, 29.67], [1.33, 2.33, 27.52], [-0.02, 1.54, 25.4], [1.31, 2.34, 23.28], [-0.02, 1.61, 21.11], [4.03, 2.33, 31.72], [2.68, 1.55, 29.67], [4.03, 2.33, 27.52], [2.68, 1.55, 25.4], [-1.34, 2.34, 23.28], [2.68, 1.54, 21.31], [-0.01, 4.66, 31.72], [-1.36, 3.89, 29.67], [-0.02, 4.66, 27.52], [-1.37, 3.89, 25.4], [-0.02, 4.63, 23.28], [-1.33, 3.86, 21.11], [2.68, 4.66, 31.72], [1.33, 3.89, 29.67], [2.68, 4.66, 27.52], [1.34, 3.89, 25.4], [2.68, 4.67, 23.21], [1.29, 3.87, 21.11]], "relaxed_positions_A": [[0.01, 3.12, 6.68], [4.07, 0.77, 8.13], [1.34, 0.76, 8.12], [2.7, 3.14, 8.13], [-0.0, 3.11, 9.87], [2.7, 1.55, 10.25], [2.69, 4.67, 10.87], [1.35, 2.34, 12.51], [-1.35, 2.34, 12.51], [2.7, 0.0, 12.51], [-0.0, 0.0, 14.19], [-0.0, 3.12, 14.7], [2.7, 1.56, 15.29], [-1.33, 3.89, 16.9], [1.34, 3.89, 16.9], [0.01, 1.57, 16.9], [2.71, 1.56, 18.6], [0.0, -0.0, 19.04], [1.33, 2.33, 31.7], [-0.02, 1.56, 29.65], [1.33, 2.33, 27.5], [-0.02, 1.55, 25.37], [1.3, 2.35, 23.25], [-0.02, 1.62, 21.11], [4.03, 2.33, 31.7], [2.68, 1.56, 29.65], [4.03, 2.33, 27.5], [2.67, 1.56, 25.38], [-1.35, 2.34, 23.25], [2.67, 1.56, 21.28], [-0.02, 4.67, 31.7], [-1.36, 3.89, 29.65], [-0.02, 4.67, 27.5], [-1.38, 3.9, 25.36], [-0.02, 4.65, 23.26], [-1.3, 3.86, 21.12], [2.68, 4.67, 31.7], [1.33, 3.89, 29.65], [2.68, 4.67, 27.5], [1.33, 3.9, 25.37], [2.68, 4.67, 23.21], [1.27, 3.87, 21.11]], "largest_force_eV_per_A": 0.034}, "run_times": ["structure search with the learned potential PET-MAD and D3 (42 atoms): 104 s on 16 vCPUs (AMD EPYC).", "r²SCAN+rVV10 relaxation of a slab in our DFT code, 3 runs (18 to 42 atoms): 84 to 452 s each on 16 vCPUs (AMD EPYC, Intel Xeon).", "r²SCAN+rVV10 single point of a slab in our DFT code, 3 runs (18 to 42 atoms): 59 to 508 s each on 16 vCPUs (AMD EPYC, Intel Xeon).", "r²SCAN+rVV10 relaxation of a slab in our DFT code, 2 runs (24 to 42 atoms): 49 to 165 s each on 16 vCPUs (Intel Xeon).", "r²SCAN+rVV10 single point of a slab in our DFT code, 2 runs (24 to 42 atoms): 37 to 147 s each on 16 vCPUs (AMD EPYC, Intel Xeon)."]}